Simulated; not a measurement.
{"formula": "Cu2FeGeS4", "space_group": "I-42m", "property": "Bader charges", "method": {"name": "r²SCAN, with Bader's analysis of the density", "program": "our DFT code", "known_error": "In our tests on over 100 crystals, our DFT code's and VASP's mean charges of an element differed by 0.01 e in the median, and by about 0.3 e at most, in perchlorates, where our DFT code's match a calculation with all the electrons."}, "notes": ["A Bader charge is not an oxidation state: in a salt it's usually smaller, and in an alloy it also counts how the atoms share the space.", "Our own script averages the atoms' charges, and gives any maximum of the density on a bond between two like atoms of a non-metal or metalloid to those atoms.", "The remaining notes are on the crystal's structure and ground state.", "r²SCAN can choose the wrong magnetic order, or give one to a crystal that really has none."], "caution": "The crystal's structure or ground state is in some doubt; see the notes after the results.", "values": {"mean_charges_e": {"Cu": 0.55, "Fe": 1.05, "Ge": 1.32, "S": -0.87}, "mean_basin_volumes_Å3": {"Cu": 13.5, "Fe": 13.1, "Ge": 13.5, "S": 23.4}}, "structure": {"cell": {"a": 5.313, "c": 10.435}, "sites": [["Cu", "4d", 0, 0.5, 0.25], ["Fe", "2a", 0, 0, 0], ["Ge", "2b", 0, 0, 0.5], ["S", "8i", 0.2453, 0.2453, 0.374]], "relaxed_in": "r²SCAN", "starting_structure": "a measured one from the Crystallography Open Database"}, "ground_state": {"method": "r²SCAN", "program": "our DFT code", "energy_above_hull_meV_per_atom": 0, "magnetic_order": "antiferromagnetic"}, "notes_on_the_results": {"notes": ["The remaining notes are on the crystal's structure and ground state.", "Without a U, the gap in r²SCAN of a compound with moments on an open d shell can be several times too narrow."]}, "run_times": {"this_property": ["Our DFT code, r²SCAN single point with Bader charges (16 atoms, 128 k-points, spin-polarised): 63 s on 16 vCPUs (AMD EPYC)."]}}